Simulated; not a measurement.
{"formula": "BaCa2Si3O9", "space_group": "P-1", "property": "Seebeck coefficient against doping and temperature", "of": {"carriers": "electrons"}, "method": {"name": "Boltzmann equation at a constant relaxation time, on HSE06's bands with spin–orbit coupling, as our own script fitted them to its levels and r²SCAN's", "program": "The DFT code and BoltzTraP2 26.3.1", "known_error": "In our only tests with gaps over 1 eV in r²SCAN, on three oxides and TiCoSb, whose gaps reach 2.2 eV, it fell short of all 14 measured coefficients, typically by a third. Our checks add no k-points between the lines that a note describes, so a value can occasionally be off by several times what they show, above all where many bands cross near an edge, as in a supercell."}, "notes": ["Each mass is that of one parabolic band with as many electrons and the same conductivity or Seebeck coefficient.", "The values without an axis are for grains of all orientations side by side. In so low a symmetry the axes are the conductivity's principal ones, which are found anew at each doping and temperature.", "While one sign of carrier conducts, the coefficient depends on how the relaxation time changes with energy, and not on its length. The second set of values has scattering in proportion to the density of states, which in doped crystals missed measurements by more, nearly always falling short, and sometimes had the wrong sign.", "The highest power factor is sought among the dopings of 10¹⁷ to 10²¹ per cm³ that give the coefficient the carriers' own sign, and leave the Fermi level within 0.5 eV of the gap.", "Doping only moves the Fermi level in the static crystal's bands, which is crude at 10²¹ per cm³. Phonon drag and polarons are left out, and whether the crystal can be so doped or so heated isn't calculated.", "The remaining notes are on the crystal's structure and ground state.", "The gap in r²SCAN is typically 20 to 30% too narrow, by our tests."], "caution": "Some of these results are doubtful; see the notes after them.", "values": {"net_doping_per_cm3": [1e+18, 1e+19, 1e+20, 1e+21], "seebeck_coefficient_microvolt_per_K": {"300 K": [-389, -200, -62, null], "600 K": [-479, -284, -114, null], "900 K": [-532, -336, -154, null]}, "seebeck_coefficient_with_scattering_by_density_of_states_microvolt_per_K": {"300 K": [-345, -160, -39, null], "600 K": [-432, -239, -78, null], "900 K": [-483, -287, -111, null]}, "seebeck_coefficient_by_axis_microvolt_per_K": {"best conducting": {"300 K": [-390, -200, -62, null], "600 K": [-480, -285, -115, null], "900 K": [-534, -337, -156, null]}, "second": {"300 K": [-389, -200, -62, null], "600 K": [-479, -284, -114, null], "900 K": [-532, -336, -154, null]}, "third": {"300 K": [-389, -200, -61, null], "600 K": [-479, -284, -113, null], "900 K": [-532, -335, -153, null]}}, "conductivity_over_relaxation_time_1e18_per_ohm_m_s": {"300 K": [0.062, 0.62, 5.9, null], "600 K": [0.061, 0.6, 5.8, null], "900 K": [0.059, 0.58, 5.7, null]}, "conductivity_over_relaxation_time_by_axis_1e18_per_ohm_m_s": {"best conducting": {"300 K": [0.065, 0.65, 6.2, null], "600 K": [0.063, 0.63, 6.1, null], "900 K": [0.062, 0.62, 6.0, null]}, "second": {"300 K": [0.062, 0.61, 5.8, null], "600 K": [0.06, 0.6, 5.7, null], "900 K": [0.058, 0.58, 5.6, null]}, "third": {"300 K": [0.06, 0.6, 5.7, null], "600 K": [0.058, 0.58, 5.6, null], "900 K": [0.056, 0.56, 5.4, null]}}, "fermi_level_above_the_conduction_band_bottom_eV": {"300 K": [-0.05, 0.02, 0.17, null], "600 K": [-0.16, -0.03, 0.16, null], "900 K": [-0.29, -0.1, 0.13, null]}, "conductivity_mass_in_electron_masses": {"300 K": [0.45, 0.46, 0.48, null], "600 K": [0.47, 0.47, 0.49, null], "900 K": [0.48, 0.48, 0.5, null]}, "seebeck_mass_in_electron_masses": {"300 K": [0.44, 0.45, 0.45, null], "600 K": [0.45, 0.45, 0.45, null], "900 K": [0.45, 0.45, 0.46, null]}, "highest_power_factor_over_relaxation_time_1e10_W_per_m_K2_s": {"300 K": 2.8, "600 K": 7.6, "900 K": 13}, "doping_at_that_power_factor_per_cm3": {"300 K": 3e+19, "600 K": 7e+19, "900 K": 1e+20}, "seebeck_coefficient_at_that_power_factor_microvolt_per_K": {"300 K": -132, "600 K": -135, "900 K": -138}, "gap_of_these_bands_eV": 6.51}, "structure": {"cell": {"a": 6.693, "b": 6.759, "c": 9.622, "alpha": 88.28, "beta": 69.79, "gamma": 77.73}, "sites": [["Ba", "2i", 0.1691, 0.4515, 0.1514], ["Ca", "2i", 0.2261, 0.9379, 0.8277], ["Ca", "2i", 0.2749, 0.2208, 0.4891], ["Si", "2i", 0.2306, 0.7351, 0.4809], ["Si", "2i", 0.2917, 0.9413, 0.1951], ["Si", "2i", 0.3766, 0.4036, 0.7764], ["O", "2i", 0.0385, 0.6407, 0.5866], ["O", "2i", 0.138, 0.8618, 0.3548], ["O", "2i", 0.1534, 0.0087, 0.0892], ["O", "2i", 0.2275, 0.601, 0.8755], ["O", "2i", 0.2337, 0.2669, 0.7366], ["O", "2i", 0.337, 0.8729, 0.5557], ["O", "2i", 0.4001, 0.1134, 0.2328], ["O", "2i", 0.4252, 0.5454, 0.3722], ["O", "2i", 0.4826, 0.7298, 0.1242]], "relaxed_in": "r²SCAN", "starting_structure": "a measured one from the Crystallography Open Database"}, "ground_state": {"method": "r²SCAN", "program": "dft", "energy_above_hull_meV_per_atom": 0, "magnetic_order": "none"}, "notes_on_the_results": {"notes": ["The bands are r²SCAN's, corrected by a fit to HSE06's own levels at 37 k-points. Near the edges the fit misses a point that is left out of it by about 1 meV, on average.", "The bands have a gap of 6.51 eV, against a gap of 5.50 eV in r²SCAN with spin–orbit coupling.", "Within 0.3 eV of their bottom, the conduction bands have minima at Γ (one valley).", "The sums count the calculated bands' states within 1.2 eV of the band edges, with BoltzTraP2's limit on the Fermi function's argument (fd._FD_XMAX) set to 60. For the second set, our script finds the mean squared velocity at each energy in bins of 0.005 meV, on up to eight randomly shifted k-meshes.", "BoltzTraP2 interpolated the bands from 1,556 k-points that symmetry leaves distinct, and misses further points near the edges by about 1 meV. The crystal's lattice planes lie up to 9.0 Å apart, so each k-point near a band edge was put on a line of 16 across the zone, at right angles to those planes. As a check, the sums were repeated with lines of half as many, and with a Fourier series that is smoother from one line to the next, each time with other random shifts. That changes the given tables of Seebeck coefficients and conductivities by 1% or less, with a coefficient's size taken as at least 86 μV/K and at most 500.", "A null Seebeck coefficient at one doping is where the Fermi level would lie over 0.5 eV beyond the gap, which wasn't calculated."]}, "run_times": {"this_property": ["r²SCAN+SOC single point with band energies, 7 runs (30 atoms, 24 k-points): from 20 s (bands at 7 k-points) to 95 s (bands at 74 k-points) on 16 vCPUs (AMD EPYC), summing to 7.0 min.", "Gaussian-process model of a hybrid's correction to the bands, 3 runs: 2 to 3 s each on 4 vCPUs (AMD EPYC), summing to 8 s.", "HSE06+SOC single point with band energies, 4 runs (30 atoms, 12 k-points, light settings): from 81 s (bands at 6 k-points) to 94 s (bands at 9 k-points) on 32 vCPUs (AMD EPYC), summing to 5.8 min.", "r²SCAN+SOC single point with band energies, 16 runs (30 atoms, 24 k-points): from 68 s to 8.1 min (both of those: bands at 80 k-points) on 16 vCPUs (Intel Xeon), summing to 53 min.", "BoltzTraP2, band interpolation and Boltzmann transport, 3 runs (30 atoms, 15 bands): from 27 s to 49 s (both of those: 1,556 irreducible k-points) on 4 vCPUs (AMD EPYC), summing to 1.8 min.", "BoltzTraP2, band interpolation and search for valleys (30 atoms, 15 bands, 288 irreducible k-points): 4 s on 4 vCPUs (AMD EPYC).", "Together these used 19 vCPU-hours."]}}